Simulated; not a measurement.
{"formula": "RbHI", "space_group": "C2/m", "property": "orbital make-up of the electronic states", "method": {"name": "r²SCAN+rVV10, with Löwdin's projections of the states", "program": "our DFT code", "known_error": "In our tests on 61 crystals, our DFT code and VASP agreed within 0.05 eV on a centre and 1 point on a share nine times in ten, but another choice of orbitals often changes a share by 10 to 60% of itself, and typically moves a centre by 0.1 eV, or by 0.3 for an early metal's d and 0.7 for a metal's p."}, "notes": ["Our DFT code projects the states on free atoms' orbitals, made orthogonal by Löwdin's method, and our own script averages over energy, so counts and shares are approximate.", "A shell's centre is the mean energy of the middle 80% of its filled states, over all its element's atoms, and its marks are the means around their 10% and 90% points. Its count includes its share of the bonds, so a formally empty shell has one too.", "Energies are from the valence-band top, and states are counted down to −12 eV, or −17 for Rb 4p and I 5p. A shell may have gaps between its marks, so its centre is a mean and needn't be a level. Weight in a distant band can pull a mark far out, and the centre too.", "The shares of the highest filled and the lowest empty state are means over any states that are degenerate with them. Those within 0.3 eV can differ, since a flatter band nearby can outweigh that state.", "These states are calculated without spin–orbit coupling, which would split I 5p and Rb 4p.", "The remaining notes are on the crystal's structure and ground state.", "The gap in r²SCAN+rVV10 is typically 20 to 30% too narrow, by our tests.", "With spin–orbit coupling a gap in r²SCAN+rVV10 is usually too narrow, so it needn't be nearer the real one than the gap without."], "caution": "Some of these results are doubtful; see the notes after them.", "structure": {"cell": {"a": 9.024, "b": 6.983, "c": 7.295, "beta": 93.57}, "sites": [["Rb", "4i", 0.2097, 0, 0.2538], ["H", "4i", 0.4728, 0, 0.5369], ["I", "4i", 0.1902, 0, 0.7558]], "relaxed_in": "r²SCAN+rVV10", "starting_structure": "a calculated one from the Alexandria database"}, "values": {"filled_shells": {"Rb 4p": {"electrons_per_atom": 6.0, "centre_eV": -9.55, "lower_mark_eV": -9.7, "upper_mark_eV": -9.4}, "H 1s": {"electrons_per_atom": 1.0, "centre_eV": -5.29, "lower_mark_eV": -5.3, "upper_mark_eV": -5.1}, "I 5p": {"electrons_per_atom": 5.8, "centre_eV": -0.42, "lower_mark_eV": -0.8, "upper_mark_eV": -0.2}}, "shares_within_0.3_eV_of_the_valence_band_top_percent": {"I 5p": 98, "the rest": 2}, "shares_within_0.3_eV_of_the_conduction_band_bottom_percent": {"H 1s": 5, "I 5p": 3, "the rest": 92}, "shares_of_the_highest_filled_state_percent": {"I 5p": 99, "the rest": 1}, "shares_of_the_lowest_empty_state_percent": {"H 1s": 2, "the rest": 97}}, "ground_state": {"method": "r²SCAN+rVV10", "program": "our DFT code", "energy_above_hull_meV_per_atom": 43, "magnetic_order": "none"}, "notes_on_the_results": {"notes": ["The highest energy at which Rb 4p holds most of the states is −9.26 eV, and the next band begins 3.90 eV above that.", "The rest of the states lies in shells that aren't named, such as most elements' outer s, or in no orbital, as between the atoms. At the conduction-band bottom it is so large that the named shells are a poor description. Most metals' empty p shells aren't projected on, so their neighbours' counts and shares take in part of that weight."]}, "run_times": {"this_property": ["Our DFT code, r²SCAN+rVV10 single point with density of states (6 atoms, 100 k-points, 800-point k-mesh for the density of states): 16 s on 16 vCPUs (Intel Xeon)."]}}